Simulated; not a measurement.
{"property": "the formation energy of a kink in a step, from a kinked vicinal face", "crystal": "bcc W", "terrace": "(110)", "step": "the step along [1-11]", "kinked_faces": "(17 14 -5) and (15 10 -3)", "series": ["Kinks in the step along [1-11] on W(110), by the kinks' spacing", "Kinks every 4 periods in the step along [1-11] between the (110) terraces of bcc crystals, by the crystal"], "method": "Plane-wave PAW DFT in VASP 6.6.1, in r²SCAN+rVV10, PBEsol, RPBE and LDA, with the dataset W_sv (made for PBE), a cutoff of 400 eV and 0.3 eV of first-order Methfessel–Paxton smearing, from which the energies are extrapolated to none. In rVV10, b is 11.95. PBEsol relaxed the atoms, keeping their symmetry, until no force passed 0.008 eV/Å, with rough real-space projectors and at least 8 k-points in the whole zone. Each method's energy is a single point on that structure, stretched to the method's own bulk lattice, on at least 35 k-points in PBEsol and as dense a mesh in the others. Each slab's energy includes a small correction for the truncation of its Ewald sum. The runs have no spin. There is no spin–orbit, zero-point or thermal term. No reconstruction was tried, though some real faces and edges have one.", "definitions": "At a kink a step moves sideways by one row of atoms. Its energy is that of a vicinal face with regularly kinked steps, less that of its terraces, from flat slabs, and less that of the same length of straight step, from a vicinal face with nearly the same terraces' width and thickness. It includes the kinks' interaction at this spacing. This step has 2 sorts of kink, and the value is their mean, which is half the energy of making a pair. The energy of one that turns one way, against one that turns the other, depends on our measuring the step's length by perpendicular projection. The distance between thermal kinks is an estimate for independent single kinks with no vibrational entropy: a × (1 + exp(ε/kT)/2), where a is the spacing of the edge's atoms and ε is the kink's energy. Each slab was cut from the bulk crystal with a centre of inversion, so that its two faces are alike, and no atom is held. Lengths are in Å, and atoms are listed from the outermost in. Neighbours are those within 3.28 Å as cut. An atom's move and the mean change in its distances to them are from the slab as cut. Its d centre is the mean energy of its filled d states, relative to the Fermi level.", "kink_energy_meV": {"r²SCAN+rVV10": 478, "PBEsol": 459, "RPBE": 416, "LDA": 462}, "changes_in_PBEsol's_kink_energy_in_numerical_checks": {"slabs about 9.5 Å thick in place of 12.5": "+14 meV (3%)", "a k-mesh about 1.25 times as coarse each way": "-14 meV (3%)"}, "trial_with_spin": "In r²SCAN+rVV10, on the relaxation's k-mesh and begun with 1 μB on each transition-metal atom, a thinner kinked slab kept no moment over 0.05 μB.", "mean_distance_between_thermal_kinks_nm": {"25 °C": {"r²SCAN+rVV10": 16000000.0, "PBEsol": 7900000.0, "RPBE": 1500000.0, "LDA": 8700000.0}, "200 °C": {"r²SCAN+rVV10": 17000.0, "PBEsol": 11000.0, "RPBE": 3700.0, "LDA": 11000.0}, "400 °C": {"r²SCAN+rVV10": 520.0, "PBEsol": 370.0, "RPBE": 180.0, "LDA": 390.0}}, "straight_step's_energy_at_this_thickness_meV_per_period": {"r²SCAN+rVV10": 606, "PBEsol": 571, "RPBE": 504, "LDA": 568}, "in_PBEsol": {"kinked_slabs": [{"kinks'_spacing_ang": 11.8, "terraces'_mean_width_ang": 9.2, "missing_neighbours_per_kink_beyond_the_straight_step's": 1.33, "fall_in_the_kink's_energy_by_relaxation_meV": 205, "this_kink's_own_energy_meV": 313, "its_changes_in_numerical_checks": {"slabs about 9.5 Å thick in place of 12.5": "+47 meV (15%)", "a k-mesh about 1.25 times as coarse each way": "-15 meV (5%)"}, "face": "(17 14 -5)", "atoms": {"W": 87}, "thickness_in_the_terrace's_layers": 5.6, "cell_ang": [[12.123, 0.0, 0.0], [1.027, 9.28, 0.0], [0.0, 0.0, 24.0]], "upper_face's_atoms_that_lack_neighbours": ["W at 4.41 5.59 17.77; 7 neighbours; moved by +0.10 -0.10 -0.24; bonds -4.1%; d centre -2.16 eV", "W at 7.02 5.03 17.68; 8 neighbours; moved by +0.04 -0.10 -0.19; bonds -3.0%; d centre -2.31 eV", "W at 9.69 4.48 17.54; 8 neighbours; moved by +0.03 -0.09 -0.19; bonds -2.8%; d centre -2.25 eV", "W at 12.35 3.92 17.42; 8 neighbours; moved by +0.02 -0.09 -0.17; bonds -2.6%; d centre -2.24 eV", "W at 2.93 3.40 17.32; 9 neighbours; moved by +0.05 -0.04 -0.13; bonds -1.8%; d centre -2.41 eV", "W at 5.60 2.84 17.19; 10 neighbours; moved by +0.05 -0.03 -0.12; bonds -1.9%; d centre -2.57 eV", "W at 8.27 2.30 17.07; 10 neighbours; moved by +0.05 -0.02 -0.10; bonds -1.7%; d centre -2.51 eV", "W at 10.93 1.74 16.93; 10 neighbours; moved by +0.04 -0.01 -0.10; bonds -1.7%; d centre -2.53 eV", "W at 1.47 1.17 16.80; 10 neighbours; moved by +0.03 -0.01 -0.09; bonds -1.5%; d centre -2.49 eV", "W at 4.13 0.62 16.69; 10 neighbours; moved by +0.02 +0.00 -0.06; bonds -1.2%; d centre -2.44 eV", "W at 6.79 0.07 16.55; 10 neighbours; moved by +0.01 +0.01 -0.06; bonds -1.3%; d centre -2.44 eV", "W at 10.47 8.79 16.41; 10 neighbours; moved by -0.01 +0.02 -0.06; bonds -1.2%; d centre -2.43 eV", "W at 1.02 8.24 16.27; 10 neighbours; moved by -0.01 +0.03 -0.06; bonds -1.2%; d centre -2.43 eV", "W at 3.70 7.65 16.19; 11 neighbours; moved by +0.00 +0.00 +0.00; bonds -0.5%; d centre -2.57 eV", "W at 6.38 7.11 16.09; 12 neighbours; moved by +0.01 +0.03 +0.04; bonds -0.4%; d centre -2.70 eV", "W at 9.04 6.54 15.96; 12 neighbours; moved by +0.00 +0.03 +0.05; bonds -0.3%; d centre -2.62 eV", "W at 11.71 5.98 15.82; 12 neighbours; moved by +0.00 +0.03 +0.04; bonds -0.3%; d centre -2.66 eV", "W at 2.23 5.42 15.71; 13 neighbours; moved by -0.03 +0.04 +0.08; bonds -0.3%; d centre -2.78 eV"]}, {"kinks'_spacing_ang": 10.0, "terraces'_mean_width_ang": 8.8, "missing_neighbours_per_kink_beyond_the_straight_step's": 0.67, "fall_in_the_kink's_energy_by_relaxation_meV": 46, "this_kink's_own_energy_meV": 605, "its_changes_in_numerical_checks": {"slabs about 9.5 Å thick in place of 12.5": "-18 meV (3%)", "a k-mesh about 1.25 times as coarse each way": "-12 meV (2%)"}, "face": "(15 10 -3)", "atoms": {"W": 70}, "thickness_in_the_terrace's_layers": 5.6, "cell_ang": [[10.349, 0.0, 0.0], [-3.129, 8.797, 0.0], [0.0, 0.0, 23.9]], "upper_face's_atoms_that_lack_neighbours": ["W at 4.44 5.03 17.69; 7 neighbours; moved by -0.01 -0.09 -0.22; bonds -3.7%; d centre -2.19 eV", "W at 1.88 4.41 17.55; 8 neighbours; moved by +0.07 -0.05 -0.19; bonds -3.1%; d centre -2.31 eV", "W at -0.79 3.74 17.39; 8 neighbours; moved by +0.06 -0.06 -0.17; bonds -2.5%; d centre -2.21 eV", "W at 6.92 3.13 17.25; 9 neighbours; moved by +0.06 -0.02 -0.15; bonds -2.0%; d centre -2.28 eV", "W at 4.26 2.50 17.11; 10 neighbours; moved by +0.05 +0.01 -0.10; bonds -1.8%; d centre -2.57 eV", "W at 1.61 1.85 16.96; 10 neighbours; moved by +0.05 +0.02 -0.09; bonds -1.4%; d centre -2.48 eV", "W at 9.28 1.18 16.79; 10 neighbours; moved by +0.02 +0.00 -0.08; bonds -1.5%; d centre -2.48 eV", "W at 6.64 0.54 16.65; 10 neighbours; moved by +0.02 +0.03 -0.05; bonds -1.1%; d centre -2.42 eV", "W at 0.85 8.68 16.47; 10 neighbours; moved by +0.01 +0.03 -0.06; bonds -1.0%; d centre -2.40 eV", "W at -1.82 8.01 16.29; 10 neighbours; moved by -0.02 +0.02 -0.06; bonds -0.9%; d centre -2.39 eV", "W at 5.86 7.36 16.18; 11 neighbours; moved by -0.04 +0.02 +0.00; bonds -0.5%; d centre -2.42 eV", "W at 3.22 6.69 16.05; 12 neighbours; moved by -0.03 +0.02 +0.04; bonds -0.4%; d centre -2.69 eV", "W at 0.59 6.05 15.88; 12 neighbours; moved by -0.01 +0.03 +0.04; bonds -0.2%; d centre -2.63 eV", "W at 8.29 5.38 15.69; 12 neighbours; moved by -0.01 +0.02 +0.03; bonds -0.2%; d centre -2.65 eV", "W at 5.66 4.72 15.49; 13 neighbours; moved by +0.00 +0.02 +0.00; bonds -0.7%; d centre -3.10 eV"]}], "straight_slab": {"terraces'_width_ang": 9.0, "face": "(4 3 -1)", "atoms": {"W": 20}, "thickness_in_the_terrace's_layers": 5.7, "cell_ang": [[2.734, 0.0, 0.0], [-0.911, 9.292, 0.0], [0.0, 0.0, 23.8]], "upper_face's_atoms_that_lack_neighbours": ["W at -0.40 5.10 17.60; 8 neighbours; moved by +0.06 -0.08 -0.19; bonds -2.7%; d centre -2.27 eV", "W at 1.42 2.66 17.07; 10 neighbours; moved by +0.06 -0.02 -0.09; bonds -1.6%; d centre -2.51 eV", "W at 0.45 0.19 16.48; 10 neighbours; moved by +0.00 +0.01 -0.06; bonds -1.2%; d centre -2.44 eV", "W at 1.35 6.99 15.98; 12 neighbours; moved by -0.01 +0.03 +0.05; bonds -0.2%; d centre -2.65 eV"]}}, "bulk_lattices_ang": {"r²SCAN+rVV10": {"a": 3.168}, "PBEsol": {"a": 3.156}, "RPBE": {"a": 3.198}, "LDA": {"a": 3.142}}, "run_times": ["r²SCAN+rVV10 fit of a bulk lattice, in VASP (1 atoms): 93 s on 16 vCPUs (AMD EPYC).", "PBEsol fit of a bulk lattice, in VASP (1 atoms): 35 s on 16 vCPUs (AMD EPYC).", "RPBE fit of a bulk lattice, in VASP (1 atoms): 32 s on 16 vCPUs (AMD EPYC).", "LDA fit of a bulk lattice, in VASP (1 atoms): 31 s on 16 vCPUs (AMD EPYC).", "PBEsol relaxation of a slab, in VASP, 11 runs (4 to 20 atoms): 113 to 1,343 s each on 16 vCPUs (AMD EPYC, Intel Xeon).", "r²SCAN+rVV10 single point of a slab, in VASP, 10 runs (4 to 20 atoms): 396 to 3,804 s each on 16 vCPUs (AMD EPYC, Intel Xeon).", "PBEsol relaxation of a slab, in VASP, 4 runs (53 to 87 atoms): 1,631 to 3,828 s each on 32 vCPUs (AMD EPYC).", "r²SCAN+rVV10 single point of a slab, in VASP, 3 runs (66 to 87 atoms): 1,639 to 12,415 s each on 32 vCPUs (AMD EPYC, Intel Xeon).", "PBEsol single point of a slab, in VASP, 12 runs (4 to 20 atoms): 134 to 1,195 s each on 16 vCPUs (AMD EPYC, Intel Xeon).", "PBEsol single point of a slab, in VASP, 6 runs (53 to 87 atoms): 2,172 to 6,775 s each on 32 vCPUs (AMD EPYC).", "RPBE single point of a slab, in VASP, 10 runs (4 to 20 atoms): 177 to 1,375 s each on 16 vCPUs (AMD EPYC, Intel Xeon).", "RPBE single point of a slab, in VASP, 2 runs (70 to 87 atoms): 4,719 to 7,988 s each on 32 vCPUs (AMD EPYC).", "LDA single point of a slab, in VASP, 10 runs (4 to 20 atoms): 132 to 1,572 s each on 16 vCPUs (AMD EPYC).", "LDA single point of a slab, in VASP, 2 runs (70 to 87 atoms): 4,656 to 7,053 s each on 32 vCPUs (AMD EPYC)."]}